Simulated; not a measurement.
{"what": "the In 3d XPS line, atom by atom", "series": ["the In 3d line in this stack, by the atom's bonds and depth, with typical atoms of the commonest and the most unlike bondings", "the core lines of amorphous Al₂O₃ on amorphous InGaZnO₄ and of stacks made from the same glass, by the channel's share of In among In and Ga"], "stack": "amorphous Al₂O₃ on amorphous InGaZnO₄", "model": "The clean cell has 270 atoms and is 11.0 × 11.0 Å in the plane. It repeats 14 Å of amorphous InGaZnO₄ and 11 Å of amorphous Al₂O₃, with no vacuum. The periodic stack has 14 Å of amorphous InGaZnO₄ and 11 Å of amorphous Al₂O₃, with two abrupt interfaces and no hydrogen. Both glasses were melted and quenched together, with walls to keep their cations from mixing, on the learned potential NEP89, and then annealed on the learned potential PET-MAD, while a restraint kept the layers from polarising along the normal. This one was chosen from 8 that r²SCAN relaxed, by their energies, gaps, built-in fields and odd coordinations. r²SCAN aged it by keeping whichever of 630 local disturbances lowered it, and relaxed its atoms and its period at a fixed area. The disorder of so small a cell leaves a built-in field of about 0.4 V/nm in the amorphous InGaZnO₄, in r²SCAN. It is one model of many possible local structures.", "method": "XPS binding energies by ΔSCF in VASP 6.6.1, with plane waves to 420 eV and PAW potentials, in the screened hybrid HSE06, the meta-GGA r²SCAN and the GGA PBEsol, each self-consistent. A binding energy is the total energy with one core electron taken from one atom, less the ground state's, with the atoms held. The valence electrons relax about the hole. The hole is spherical and has no spin, and the other core electrons are frozen, so there are no multiplets, spin–orbit splittings, satellites or widths. The structures were relaxed beforehand in our DFT code's HSE06. The runs have the one k-point (¼, ¼, ¼). The electron leaves the cell, and the hole's periodic images are removed by this study's own solution of Komsa and Pasquarello's model, with the layers' calculated optical permittivities. That leaves a lone hole at its nearest interface, with the thick layer on each side going on for ever, and with any layer of under 8.5 Å between them as it is. No layer has free carriers. The PAW files are Al_GW, Ga_d, In_d, O and Zn. VASP's warning from BRMIX comes once, as a charged cell's run starts from neutral atoms' densities, and is harmless there. Where mixing didn't settle, a run went on by direct minimisation, and any error from FEXCP is that first try's.", "known_errors": "Against measurements, this study's HSE06 values (r²SCAN's at metals) were off on average by 0.32 eV (28.4%) in 55 shifts of atoms at interfaces or defects (with the right sign in 50 of the 51 of 0.3 eV or more), 0.33 eV (12.1%) in 16 shifts between layers (with the right sign in 16 of the 16 of 0.3 eV or more) and 0.42 eV (42% of a typical shift of 1 eV) in 38 lines counted from another element's or from a metal's Fermi level. Our marks are 25% with nine right signs in ten for each of the first two groups, and 0.5 eV for the third. By those, the first misses. Without GeO₂'s values, whose miss led us to change Ge's PAW file, the first group was 0.29 eV (26.6%) off, and the first misses. 49 more measured values have no calculated one. A measured peak's assignment to a bonding is itself often inferred, and some were measured on another shell, as Ga's and Ge's 3d. Of the shifts in the first two groups, In's 2 were 0.20 eV (41%) off, too small. As a test of the frozen core, HSE06's shifts between gas molecules were set against all-electron ΔSCF in PySCF: In 3d was, in one shift, within 0.01 eV (1%). In r²SCAN, a cell of twice the area moved six shifts in three clean stacks by up to 0.04 eV (4% of a shift of 1 eV), and a 4 × 4 mesh of k-points by up to 0.01. A shift between two layers includes this model's interface dipole. Its error can only be judged from the band offsets, which have the functional's own error too. In our DFT code's HSE06 its barrier for holes from amorphous InGaZnO₄ into amorphous Al₂O₃, as a mean over its interfaces, is 1.21 eV (127%) under one laboratory's measurement, and has the opposite sign, so which side's band edge is the higher is probably wrong here.", "conventions": "A shift is positive where the binding energy is higher, and counts from a layer's mean line in the clean stack: In 3d from that of the amorphous InGaZnO₄. A mean line is that of the layer's regular inner atoms, with their mean initial state and the mean screening of up to three of them. A shift's initial-state part is that of the core's Kohn–Sham level in the ground state, and its final-state part is the rest, which comes from how the hole is screened. Where both layers have an element, each atom's shift counts from the layer in which it lies. No shift between the two layers is given, since this model's interface dipole is probably far from a real stack's. Each binding energy is calculated as a difference from the same line in a gas. A shift uses no measured value. The valence edge of amorphous InGaZnO₄ is its bulk's, at the layer's middle in the clean stack, in each functional's own bands, and a crystal's includes spin–orbit coupling. Its distance from this cell's last filled level is our DFT code's, with r²SCAN's for PBEsol. A measurement from the Fermi level is higher by that level's height over the edge. An IAO charge is an atom's charge in our DFT code's intrinsic atomic orbitals, in HSE06, without the hole. Atoms keep their numbers in the clean stack. A depth counts from the plane that divides two layers, which an interface's own atoms can lie on either side of. Interface 1 is amorphous InGaZnO₄ under amorphous Al₂O₃. Interface 2 is amorphous InGaZnO₄ over amorphous Al₂O₃.", "mean_lines": [{"line": "In 3d", "layer": "amorphous InGaZnO₄", "inner_atoms": 13, "of_which_a_hole_counts_in_the_mean": 3, "shift_eV": "the zero", "In 3d binding energy from the valence edge of amorphous InGaZnO₄, less that of gaseous InCl₃ from the vacuum, eV": {"HSE06": -11.09, "r²SCAN": -10.32, "PBEsol": -10.08}, "standard_deviation_of_their_initial_state_shifts_in_PBEsol_eV": 0.17, "slope_of_the_layer's_initial_state_shifts_along_z_in_PBEsol_eV_per_nm": -0.08, "part of the line that is screening by the other layers, in the continuum model, eV": 0.02}], "atoms_with_a_hole": [{"atom": "In38", "place": "4.6 Å into the amorphous InGaZnO₄ from interface 1", "bonds_angstrom": {"O224": 2.094, "O110": 2.099, "O132": 2.194, "O104": 2.325, "O241": 2.373, "O138": 2.374}, "iao_charge": 1.19, "In 3d shift, eV": {"HSE06": 0.24, "r²SCAN": 0.22, "PBEsol": 0.17}, "parts_of_PBEsol's_shift_eV": {"initial_state": 0.22, "final_state": -0.05}}, {"atom": "In31", "place": "2.5 Å into the amorphous InGaZnO₄ from interface 1", "bonds_angstrom": {"O130": 2.015, "O70": 2.082, "O112": 2.098, "O117": 2.253, "O206": 2.323}, "iao_charge": 1.25, "In 3d shift, eV": {"HSE06": -0.53, "r²SCAN": -0.5, "PBEsol": -0.45}, "parts_of_PBEsol's_shift_eV": {"initial_state": -0.53, "final_state": 0.08}}, {"atom": "In25", "place": "0.6 Å into the amorphous Al₂O₃ from interface 1", "bonds_angstrom": {"O106": 2.138, "O225": 2.147, "O117": 2.16, "O122": 2.191, "O229": 2.22}, "iao_charge": 1.31, "In 3d shift, eV": {"HSE06": 0.11, "r²SCAN": 0.14, "PBEsol": 0.14}, "parts_of_PBEsol's_shift_eV": {"initial_state": -0.05, "final_state": 0.19}}, {"atom": "In35", "place": "3.5 Å into the amorphous InGaZnO₄ from interface 2", "bonds_angstrom": {"O231": 2.052, "O109": 2.101, "O126": 2.111, "O256": 2.21, "O91": 2.362, "O65": 2.376}, "iao_charge": 1.18, "In 3d shift, eV": {"HSE06": -0.1, "r²SCAN": -0.08, "PBEsol": -0.07}, "parts_of_PBEsol's_shift_eV": {"initial_state": -0.14, "final_state": 0.07}}, {"atom": "In37", "place": "6.5 Å into the amorphous InGaZnO₄ from interface 2", "bonds_angstrom": {"O203": 2.042, "O242": 2.131, "O261": 2.133, "O68": 2.216, "O100": 2.232}, "iao_charge": 1.18, "In 3d shift, eV": {"HSE06": 0.29, "r²SCAN": 0.27, "PBEsol": 0.25}, "parts_of_PBEsol's_shift_eV": {"initial_state": 0.26, "final_state": -0.01}}, {"atom": "In21", "place": "6.6 Å into the amorphous InGaZnO₄ from interface 2", "bonds_angstrom": {"O110": 2.101, "O203": 2.129, "O265": 2.143, "O67": 2.186, "O237": 2.207}, "iao_charge": 1.21, "In 3d shift, eV": {"HSE06": -0.19, "r²SCAN": -0.18, "PBEsol": -0.16}, "parts_of_PBEsol's_shift_eV": {"initial_state": -0.17, "final_state": 0.01}}, {"atom": "In24", "place": "6.9 Å into the amorphous InGaZnO₄ from interface 2", "bonds_angstrom": {"O195": 2.048, "O91": 2.085, "O132": 2.119, "O263": 2.146, "O248": 2.323}, "iao_charge": 1.16, "In 3d shift, eV": {"HSE06": -0.03, "r²SCAN": -0.03, "PBEsol": -0.03}, "parts_of_PBEsol's_shift_eV": {"initial_state": -0.03, "final_state": 0.0}}], "agreement_of_the_functionals_on_those_shifts": {"margin": 0.1, "all methods": {"on_each_atom's_sign": {"agree": 5, "disagree": 0, "too_close_to_tell": 2}, "on_each_pair's_order": {"agree": 17, "disagree": 0, "too_close_to_tell": 4}}, "r²SCAN against HSE06": {"on_each_atom's_sign": {"agree": 5, "disagree": 0, "too_close_to_tell": 2}, "on_each_pair's_order": {"agree": 17, "disagree": 0, "too_close_to_tell": 4}, "mean_difference": 0.00714, "mean_absolute_difference_as_percent_of_the_mean_size": 8.7, "mean_absolute_difference_in_changes_between_atoms_as_percent_of_their_mean_size": 7.6}, "PBEsol against HSE06": {"on_each_atom's_sign": {"agree": 5, "disagree": 0, "too_close_to_tell": 2}, "on_each_pair's_order": {"agree": 17, "disagree": 0, "too_close_to_tell": 4}, "mean_difference": 0.00857, "mean_absolute_difference_as_percent_of_the_mean_size": 18.8, "mean_absolute_difference_in_changes_between_atoms_as_percent_of_their_mean_size": 17.6}}, "PBEsol's initial-state shifts of all the In atoms, with no hole": [{"layer": "amorphous InGaZnO₄", "bonded_to": "five O", "atoms": 12, "mean_eV": 0.02, "range_eV": [-0.53, 0.55]}, {"layer": "amorphous InGaZnO₄", "bonded_to": "six O", "atoms": 8, "mean_eV": -0.14, "range_eV": [-0.43, 0.22]}], "median minutes for one hole on 32 CPUs, with each functional starting from the last one's orbitals": {"PBEsol": 7.3, "r²SCAN": 6.3, "HSE06": 66.9}, "run_times": ["single points of the ground state in VASP, in PBEsol, then r²SCAN, then HSE06 (270 atoms): 6,063 s on 32 vCPUs (AMD EPYC).", "single points with a core hole in VASP, in PBEsol, then r²SCAN, then HSE06, 7 runs (270 atoms): 2,533 to 5,657 s each on 32 vCPUs (AMD EPYC, Intel Xeon)."]}